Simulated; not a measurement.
{"formula": "Ti9O2N4", "space_group": "P-3c1", "property": "plasma frequency and Fermi velocity", "method": {"name": "r²SCAN", "program": "The DFT code and BoltzTraP2 26.3.1", "known_error": "In our tests on 28 metals, its plasma frequencies missed the measured ones by 13% in the median and were mostly too high, most of all in the magnets Fe and FeSn, at 1.7 and 2.6 times the measured."}, "notes": ["BoltzTraP2 interpolated the bands from 533 irreducible k-points. The sums over the Fermi surface are at 300 K, without spin–orbit coupling. The plasma frequency is Drude's, unscreened. All electrons are taken to have one mean free path λ, which isn't calculated. Correlations that make electrons heavier are left out."], "structure": {"cell": {"a": 5.17, "c": 14.412}, "sites": [["Ti", "6f", 0.3314, 0, 0.25], ["Ti", "12g", 0.0089, 0.3448, 0.5825], ["O", "4c", 0, 0, 0.1615], ["N", "4d", "1/3", "2/3", 0.1736], ["N", "4d", "1/3", "2/3", 0.4935]], "relaxed_in": "r²SCAN", "starting_structure": "a calculated one from the Alexandria database"}, "values": {"plasma_frequency_eV": 2.7, "rms_fermi_velocity_1e5_m_per_s": 2.73, "resistivity_times_mean_free_path_1e-16_ohm_m2": 19.5, "lowest_plasma_frequency_eV": 2.61, "highest_plasma_frequency_eV": 2.87, "resistivity_times_mean_free_path_along_best_axis_1e-16_ohm_m2": 17.0, "resistivity_times_mean_free_path_along_worst_axis_1e-16_ohm_m2": 21.1}, "ground_state": {"method": "r²SCAN", "program": "dft", "energy_above_hull_meV_per_atom": 42, "magnetic_order": "none"}, "notes_on_the_results": {"notes": ["The plasma frequency is 2.61 eV in the ab plane and 2.87 along c, with a root mean square of 2.70. On their own k-mesh, these sums have 0.41 states per eV and atom at the Fermi level.", "The resistivity times λ is 21.1 × 10⁻¹⁶ Ω m² in the ab plane and 17.0 along c, with a harmonic mean of 19.5."]}, "run_times": {"this_property": ["r²SCAN single point with band energies, 7 runs (30 atoms, 144 k-points): from 16 s (bands at 31 k-points) to 1.7 min (bands at 533 k-points) on 16 vCPUs, summing to 6.8 min.", "BoltzTraP2, band interpolation and Boltzmann transport, 4 runs (30 atoms): from 3 s (10 bands, 31 irreducible k-points) to 6 s (11 bands, 533 irreducible k-points) on 4 vCPUs (AMD EPYC), summing to 16 s.", "Together these used 1.8 vCPU-hours."]}}